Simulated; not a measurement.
{"film": "amorphous In–Hf–Zn oxide (In:Hf:Zn = 3:1:2)", "defect": "one added H", "series": "Added H atoms in amorphous In–Hf–Zn oxide (In:Hf:Zn = 3:1:2), from site to site", "method": "Plane-wave PAW DFT in our DFT code, at the one k-point (¼, ¼, ¼) and at the film's own fixed lattice. r²SCAN found the structures, with the middle of a smooth cutoff at 330 eV in the searches and then at 540 eV. HSE06, DD-PBE0 and HISS are single points at those structures, at 510 eV. DD-PBE0 has 1/ε∞ = 0.251 of exact exchange, by the film's calculated ε∞, and HISS is a double range-separated hybrid. An even number of electrons was relaxed without spin, and then tested for a lower magnetic state in r²SCAN, but in the hybrids only at saddles with a narrow gap. \"HSE06, relaxed\" is no single point, but has each structure converged again in HSE06. At each charge DFT relaxed starting structures about the site, and for a full shell that stayed there a learned potential proposed more. The lowest form at the site was taken, which needn't be the lowest in the cell. Where hops were searched, it then settled, step by step, into any lower minimum that it reaches with its electrons kept, either over less than 0.2 eV or, if that minimum is no hop away, by a way no higher than its lowest hop. Values are for the settled form unless they say otherwise. H was searched throughout one sphere, of radius 3.5 Å about an O, so its forms lie at different places. At +1 it's a hydroxyl. At −1 it was searched as H⁻ on metal, and separately as a hydroxyl beside two electrons that metals trap within 4.2 Å of the H, and a level takes the lower of those in each method unless it says otherwise. That second search mostly began by drawing two metals together as the O between them made way, or by making room for a lone pair on any Sn, Sb or Ge. It had no learned potential, hops or settling, so how fast its form arises is unknown, and charge 0 wasn't started from it. A formation energy has the Fermi level at the conduction edge, counts O from ½O₂ and H from ½H₂ at rest, and has Kumagai and Oba's correction for a charge's images. A level (q/q′) is the Fermi level at which those charges tie. Levels are counted from the same method's conduction edge in the perfect cell, with its atoms at rest, so a negative one is in the gap and a positive one in the band. That edge is at Γ, from a 2×2×2 mesh. Electrons that spread over more than a quarter of the atoms are the band's, and give no value. Atoms' shares and charges, lengths and harmonic wavenumbers are r²SCAN's. A free energy adds the ideal gas and three modes for each atom that comes or goes, and no other change in the film's vibrations or edges. To see whether the glass itself had relaxed, each full shell's form was undone, with any missing O put back in the best of up to 25 holes. A form one hop away wasn't, and may include such a gain. It's the end of one of the lowest few hops, and others may end lower. A metal counts as bonded to O and to H within 2.65 and 2.45 Å for In, 2.75 and 2.45 Å for Hf and 2.5 and 2.25 Å for Zn. A bond to O is broken or made if it passes that by 0.15 Å on both sides. Coordinates are in Å from the O, the vacant site, the H or the middle of two H.", "film's_making": "The film is modelled by 6 cubic and periodic cells of 145 atoms, with no surface and no hydrogen of their own. They're fully oxidised (In at +3, Hf at +4, Zn at +2), so no cation dopes them, and they have no carriers. A learned potential cooled each from a melt, at 30 K/ps from 1,900 to 700 K, at no pressure. Its cations began mixed at random, and cells so small can't show whether they would separate. 1 more of this film's cells was dropped for beginning to crystallise. r²SCAN relaxed the cells to zero pressure, though a cube keeps a shear stress, mostly of 1 to 2 GPa, and aged them: it put a vacancy (neutral, and +2) or a proton at each O, or a hydride beside each metal atom, relaxed, undid that and relaxed again, and kept forms that were over 0.04 eV lower with no O–O or metal–metal bond. A wider search can still find lower ones. A sputtered or ALD film isn't made so, and its structure may differ.", "known_errors": "A random sample of defects was repeated, across some tens of amorphous oxides of In or Sn with various other cations. At the same structures, 34 r²SCAN levels differed in VASP by 0.03 eV, and 70 formation energies by 0.05 (root mean squares; 2 and 4% of the gap). From each method's conduction edge, 136 levels lay on average 0.53 eV higher in r²SCAN than in the RPA with G₀W₀'s edge, and 0.38 higher in HSE06 (20 and 14% of G₀W₀'s gap). DD-PBE0's and HISS's differed from the RPA's by 2 and 4% of it (root mean squares), though their gaps are 19 and 23% wider. None of those was a one-electron level, or that of a hydroxyl's own search. At 16 sites in ten oxides with other cations than In, Ga and Zn, about 50% more starts were added to r²SCAN's search for a hydroxyl at −1. Fourteen kept their energy within 0.05 eV. One came out 0.09 eV higher, and one 0.74 lower, which lowers its level by about a third of r²SCAN's gap. The following tests are of the same methods in amorphous In–Ga–Zn oxides. At 34 sites r²SCAN's search was repeated with twice the effort and another seed. Of their 60 forms, 49 kept their energy within 0.05 eV. Seven came out lower, by up to 0.4 eV (about 30% of r²SCAN's gap), and four higher, by up to 0.75. Forms in five compositions were relaxed again in cells eight times as large, in r²SCAN at the lower cutoff and with no new search. Some bare vacancies then gave their electrons to the band, and fell by 0.4 to 1.5 eV (30% of r²SCAN's gap or more), so the small cell can hold forms that a film wouldn't. They were all three neutral ones whose filled level lay within 0.3 eV of the conduction edge, three of 13 from there to 0.7, and seven of nine at +1 within 0.6, but none of 13 deeper forms. With electrons kept at the defect, 39 levels moved by 0.05 eV (root mean square; 4% of that gap), and 81 formation energies by 0.06, but 20 others, in which more than five atoms move over 0.5 Å, by 0.18 (15%). Those tests were made before the hydroxyl was searched at −1. With about twice the starts its energy stayed within 0.05 eV at 17 of 24 sites, fell at six, by up to 0.3 eV (about 25% of r²SCAN's gap), and rose at one, by 0.4. A site then also starts from the whole cell's other minima, which lowered about one in eight, by a median of 0.3 eV and up to 1.2. Others may be missed by as much. In cells eight times as large, 20 forms with two electrons trapped beside one H were relaxed again too. Five of the nine whose filled level lay over r²SCAN's conduction edge or within 0.3 eV of it gave them to the band, but none of 11 deeper ones. With their electrons kept, their levels moved by 0.05 eV (root mean square; 3% of r²SCAN's gap). With the hydroxyl, 13 r²SCAN levels differed in VASP by 0.02 eV (2% of the gap), and 11 lay on average 0.57 eV over the RPA's, HSE06's 0.36 over, DD-PBE0's 0.04 under and HISS's 0.06 over (19, 12, 1 and 2% of G₀W₀'s gap). The correction for images puts its whole charge at the H, which by a model of two point charges lowers its level by about 0.02 eV.", "lab_check": "Nothing that this method gives for defects in this film has been checked against measurements. Against six measured amorphous oxides with Sn or Mg, HSE06's gaps were on average 31% too narrow, and HISS's and DD-PBE0's 12 and 15% off (root mean squares). What follows is of the same method in oxides of In, Ga and Zn alone. We found no measured thermodynamic level or formation energy of this defect in an amorphous film, so those and their trends with composition are unchecked. r²SCAN and HSE06 make H a shallow donor in crystalline ZnO, In₂O₃ and β-Ga₂O₃, as H or muonium is observed to be, while DD-PBE0 and HISS put its (+1/−1) level 0.3 eV under β-Ga₂O₃'s conduction edge. In dense amorphous InGaZnO₄ each method makes the lowest H⁺ stabler than the lowest H⁻ up to the conduction edge, in all eight cells, and in HSE06 no neutral atom was stable at any of 58 sites, as measured carriers and muons imply. A hydroxyl beside two trapped electrons, which was searched after that check, is stabler than the cell's lowest H⁺ at the edge in one of them in DD-PBE0 and HISS, and in none in r²SCAN or HSE06. With no bar set, H⁻'s filled level there (at the 50 or so sites where it stood out from the valence band) was on average 27% shallower in HSE06 than a measured state that grows with H but may be OH's, and 3 to 6% deeper in HISS and DD-PBE0. Five of hydrogen's harmonic wavenumbers in crystalline ZnO and In₂O₃ were 5.3% from measured ones in r²SCAN (root mean square, with the stretches' anharmonicity taken out), which just misses our bar of 5%. HSE06's gap of amorphous InGaZnO₄ is 21% under measured ones, and DD-PBE0's and HISS's are 8 to 9% over.", "cell": {"atoms": "In30 Hf10 Zn20 O85", "side_Å": 12.21, "film's_density_g/cm³": 7.16}, "site": "cell 2, site 99, an O that was chosen at random, apart from its cell's others", "cell's_gap_eV": {"r²SCAN": 1.65, "HSE06": 2.68, "DD-PBE0": 3.4, "HISS": 3.58, "HSE06, relaxed": 2.74}, "calculated_static_permittivity_in_the_correction": 17.2, "charges": [{"charge": "+1", "starting_structures": "62, of which 19 went to another place or bonding", "hydrogen_is": "a hydroxyl", "hydrogen": [{"nearest_O_Å": 1.007, "next_O_Å": 1.67, "between_those_O_Å": 2.67, "nearest_O's_metals": "Zn at 2.06 Å (4 O), Zn at 2.14 Å (5 O), In at 2.16 Å (6 O)", "Bader_charge_e": 0.62}], "from_the_chosen_site_Å": 3.66, "film's_change": {"furthest_move": "In by 1.36 Å", "move_over_0.5_Å": "1 In", "bonds_broken": "2 In–O", "bonds_made": "2 In–O"}, "atoms_within_3.5_Å_xyz": "H 0.00 0.00 0.00; O -0.39 -0.88 -0.30; O 0.43 1.42 0.77; Zn -0.24 -1.95 1.46; Zn 0.82 -1.38 -1.99; In -2.40 -0.46 -0.94; O 1.22 -0.94 2.27; O 2.51 -0.90 -0.99; O -1.49 1.75 -1.68; In -1.45 2.49 0.38; In -0.02 0.98 2.78; In 2.79 -0.47 1.01; O -1.33 -0.71 2.71; O -2.93 0.94 0.76; O -0.69 -1.04 -3.18", "H's_wavenumbers_cm⁻¹": [2899, 1192, 1094], "formation_energy_eV": {"r²SCAN": -0.6, "HSE06": -0.49, "DD-PBE0": -0.18, "HISS": -0.21, "HSE06, relaxed": -0.45}, "of_which_the_images'_correction_in_r²SCAN_eV": 0.06, "to_add_for_a_free_energy_eV": {"for its H, against 0.05 bar of H₂": {"100 °C": 0.44, "250 °C": 0.57}}}, {"charge": "0", "searched_without": "any start from the hydroxyl beside trapped electrons, which with one electron may be a form too, and the lowest", "starting_structures": "2, of which 2 gave electrons to the conduction band", "no_form": "r²SCAN found none here, and the hybrids weren't tried."}, {"charge": "−1", "searched_as": "H⁻ on metal", "starting_structures": "45, of which 5 went to another place or bonding and 7 gave electrons to the conduction band", "hydrogen_is": "H on metal", "hydrogen": [{"nearest_O_Å": 2.509, "its_metals": "Zn at 1.53 Å (3 O)", "Bader_charge_e": -0.38}], "from_the_chosen_site_Å": 3.41, "film's_change": {"furthest_move": "O by 1.10 Å", "move_over_0.5_Å": "6 O and 1 In", "bonds_broken": "4 In–O, 1 Hf–O and 1 Zn–O", "bonds_made": "1 In–O and 2 Zn–O"}, "atoms_within_3.5_Å_xyz": "H 0.00 0.00 0.00; Zn -0.53 0.06 -1.43; O 2.33 -0.65 0.66; O -2.11 -1.06 0.96; O 0.97 2.34 0.28; Hf 2.61 1.20 -0.13; O -0.84 1.99 -1.97; O -0.90 1.97 2.08; Hf -1.10 2.79 0.12; O 0.20 -0.96 -2.92; In -1.63 0.17 2.62; O -2.42 -0.54 -1.98; O -2.77 1.61 0.32; O 0.18 -2.79 1.66; Hf -1.53 -2.96 0.46; In 1.60 -1.58 2.52; O 2.31 1.16 -2.18; In 1.08 1.90 2.63; O 0.36 -0.09 3.42; Hf -3.44 -0.18 -0.29", "H's_wavenumbers_cm⁻¹": [1884, 658, 463], "highest_filled_Kohn–Sham_level_with_over_8%_on_H,_where_near_or_over_the_valence_edge_eV": {"r²SCAN": -1.28, "HSE06": -2.12, "DD-PBE0": -2.83, "HISS": -2.91, "HSE06, relaxed": -2.17}, "formation_energy_eV": {"r²SCAN": 1.18, "HSE06": 0.96, "DD-PBE0": 0.64, "HISS": 0.47, "HSE06, relaxed": 0.93}, "of_which_the_images'_correction_in_r²SCAN_eV": 0.06}, {"charge": "−1", "searched_as": "a hydroxyl beside two trapped electrons", "starting_structures": "100, of which 46 gave electrons to the conduction band, 8 trapped their charge elsewhere in the film and 10 went to another place or bonding", "hydrogen_is": "a hydroxyl", "hydrogen": [{"nearest_O_Å": 0.989, "next_O_Å": 1.96, "between_those_O_Å": 2.9, "nearest_O's_metals": "In at 2.14 Å (5 O), In at 2.31 Å (3 O), In at 2.46 Å (6 O)", "Bader_charge_e": 0.61}], "trapped_electrons": {"of_the_highest_filled_level": "In with 3 O has 25% (and gains 0.75 e), Zn with 4 O has 9% (and gains 0.13 e)", "closest_of_those_metals": "In–Zn at 2.64 Å, against 3.08 in the perfect film"}, "from_the_chosen_site_Å": 3.2, "film's_change": {"furthest_move": "O by 0.67 Å", "move_over_0.5_Å": "2 O", "bonds_broken": "3 In–O and 1 Hf–O", "bonds_made": "1 In–O and 2 Zn–O"}, "atoms_within_3.5_Å_xyz": "H 0.00 0.00 0.00; O -0.43 0.75 0.48; O 0.25 -1.82 -0.70; In -1.15 -1.76 1.60; In 0.37 2.65 -0.11; In -2.71 0.76 0.11; O -2.52 -1.38 -0.05; O 1.15 0.36 -2.79; Zn 1.77 -2.56 0.31; O 0.89 -2.13 2.12; O -2.21 1.39 -1.86; O 2.92 1.30 0.43; In -0.47 1.48 2.84; Hf 1.14 -1.65 -2.64; O 2.80 -1.57 -1.36", "H's_wavenumbers_cm⁻¹": [3286, 1008, 810], "trapped_electrons'_Kohn–Sham_level_eV": {"r²SCAN": -0.04, "HSE06": -0.47, "DD-PBE0": -1.12, "HISS": -0.81, "HSE06, relaxed": -0.74}, "formation_energy_eV": {"r²SCAN": 0.75, "HSE06": 0.44, "DD-PBE0": 0.14, "HISS": 0.22, "HSE06, relaxed": 0.37}, "of_which_the_images'_correction_in_r²SCAN_eV": 0.03, "to_add_for_a_free_energy_eV": {"for its H, against 0.05 bar of H₂": {"100 °C": 0.43}}, "relaxed_at_+1,_in_r²SCAN_at_the_lower_cutoff": {"over_the_form_given_at_+1_eV": 0.35, "film's_furthest_atom_from_its_first_place_Å": 0.3}}], "level_(+1/−1)_from_the_conduction_edge_eV": {"r²SCAN": 0.68, "HSE06": 0.47, "DD-PBE0": 0.16, "HISS": 0.22, "HSE06, relaxed": 0.41}, "that_level_with_each_form_at_−1_eV": {"searched as H⁻ on metal": {"r²SCAN": 0.89, "HSE06": 0.73, "DD-PBE0": 0.41, "HISS": 0.34, "HSE06, relaxed": 0.69}, "searched as a hydroxyl beside two trapped electrons": {"r²SCAN": 0.68, "HSE06": 0.47, "DD-PBE0": 0.16, "HISS": 0.22, "HSE06, relaxed": 0.41}}, "stable_charge_at_the_conduction_edge,_before_any_hop": {"r²SCAN": "+1", "HSE06": "+1", "DD-PBE0": "+1", "HISS": "+1", "HSE06, relaxed": "+1"}, "those_methods_agree_on_it": true, "notes": ["At charge +1, it settled outside the places or the bonding that were searched, and the values are for where it went.", "In the second form at −1, in r²SCAN, the highest filled level lies over the conduction edge or within 0.3 eV of it, so in a larger cell the band may take its electrons.", "In the second form at −1, a start whose charge was trapped further off, and so doesn't count as this defect's, lay 0.1 eV lower in the search."], "note_on_the_runs": "A run of rough relaxations has up to four, with the time of all and the steps of the longest.", "run_times": ["rough r²SCAN relaxations of a search, in our DFT code, 62 runs (145 to 146 atoms): 67 to 1,476 s each on 4 vCPUs (AMD EPYC, Intel Xeon).", "relaxations with a learned potential, and not DFT, 2 runs (146 atoms): 7 to 8 s each on one shared H100.", "r²SCAN relaxation and single point, in our DFT code, 4 runs (145 to 146 atoms): 276 to 557 s each on 8 vCPUs (AMD EPYC, Intel Xeon).", "single points in HSE06, DD-PBE0, HISS, with the search for lower states, in our DFT code, 4 runs (145 to 146 atoms): 42 to 56 s each on one H100.", "HSE06 relaxation and single point, in our DFT code, 4 runs (145 to 146 atoms): 22 to 25 s each on one H100.", "r²SCAN force constants by finite differences, in our DFT code, 3 runs (146 atoms): 154 to 990 s each on 8 vCPUs (AMD EPYC, Intel Xeon).", "the molecule H₂ in each method, in our DFT code (2 atoms): 128 s on 8 vCPUs (AMD EPYC).", "single points in r²SCAN, HSE06, DD-PBE0, HISS, with the search for lower states, in our DFT code (145 atoms): 2,142 s on 32 vCPUs (AMD EPYC).", "single points in HSE06, with the search for lower states, in our DFT code (145 atoms): 621 s on 32 vCPUs (AMD EPYC)."]}